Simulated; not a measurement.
{"formula": "TiPdAgAl", "space_group": "F-43m", "property": "Bader charges", "method": {"name": "r²SCAN, with Bader's analysis of the density", "program": "our DFT code", "known_error": "In our tests on over 100 crystals, our DFT code's and VASP's mean charges of an element differed by 0.01 e in the median, and by about 0.3 e at most, in perchlorates, where our DFT code's match a calculation with all the electrons."}, "notes": ["A Bader charge is not an oxidation state: in a salt it's usually smaller, and in an alloy it also counts how the atoms share the space.", "Our own script averages the atoms' charges, and gives any maximum of the density on a bond between two like atoms of a non-metal or metalloid to those atoms.", "Electrons between the atoms, as in an electride, count as an atom's unless the density has a maximum there."], "structure": {"cell": {"a": 6.301}, "sites": [["Ti", "4a", 0, 0, 0], ["Pd", "4c", 0.25, 0.25, 0.25], ["Ag", "4d", 0.75, 0.75, 0.75], ["Al", "4b", 0.5, 0.5, 0.5]], "relaxed_in": "r²SCAN", "starting_structure": "a calculated one from the Alexandria database"}, "values": {"mean_charges_e": {"Ti": 1.45, "Pd": -1.65, "Ag": -1.05, "Al": 1.24}, "mean_basin_volumes_Å3": {"Ti": 10.3, "Pd": 22.4, "Ag": 20.1, "Al": 9.8}}, "ground_state": {"method": "r²SCAN", "program": "our DFT code", "energy_above_hull_meV_per_atom": 85, "magnetic_order": "none"}, "run_times": {"this_property": ["Our DFT code, r²SCAN single point with Bader charges (4 atoms, 15×15×15 k-mesh): 10 s on 4 vCPUs (AMD EPYC)."]}}